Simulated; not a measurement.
{"formula": "CaMnGe3", "space_group": "P6_3/mmc", "property": "relaxed structure and formation energy", "method": {"name": "r²SCAN", "program": "dft", "known_error": "On magnetic metals in our tests, it missed measured formation enthalpies by 0.08 eV per atom and volumes by 2% on average. Its competing phases and elements may have used any of our builds. Put on one zero, their energies agreed within 0.13 meV per atom in nine of ten, but about one magnetic run in fifty ended in another state."}, "notes": ["A learned potential took the relaxation's first steps, and DFT finished it. No distortion of lower symmetry was looked for, except any that an order of spins or orbitals brings, so the crystal may be unstable against one.", "The hull is built from a list of measured and predicted phases of these elements, in the same method. Most of those were relaxed by a learned potential and then loosely by DFT, which in a few left the potential's cell as it was.", "In our tests the cohesive energies of 22 transition metals missed by 0.4 eV per atom on average, and a compound carries its elements' errors in proportion.", "The states at the Fermi level are averaged over about 0.1 eV.", "The formation energy is relative to fcc Ca, antiferromagnetic δ-Mn (lower in r²SCAN than its usual form) and diamond Ge.", "Our list of phases has no other structure of this formula, so none was compared.", "r²SCAN can give a metal moments that are too large, or that the real one lacks, and can choose the wrong order."], "structure": {"cell": {"a": 6.088, "c": 5.796}, "sites": [["Ca", "2c", "1/3", "2/3", 0.25], ["Mn", "2a", 0, 0, 0], ["Ge", "6h", 0.8055, 0.611, 0.25]], "relaxed_in": "r²SCAN", "before_relaxation": {"source": "a calculated one from the Alexandria database", "space_group": "P6_3/mmc", "cell": {"a": 6.124, "c": 5.716}, "sites": [["Ca", "2c", "1/3", "2/3", 0.25], ["Mn", "2a", 0, 0, 0], ["Ge", "6h", 0.8075, 0.615, 0.25]]}}, "values": {"formation_energy_eV_per_atom": -0.341, "energy_above_hull_meV_per_atom": 85, "cohesive_energy_eV_per_atom": 3.73, "band_gap_eV": 0.0, "states_at_fermi_level_per_eV_per_atom": 0.23, "unenhanced_sommerfeld_coefficient_mJ_per_K2_per_mol_of_atoms": 0.55, "density_g_per_cm3": 5.59, "volume_Å3_per_atom": 18.61, "magnetic_order": "ferromagnetic", "kind_of_order_is_decided_in_this_method": true, "net_moment_μB_per_formula_unit": 2.55, "dimensions_of_bonding": 3, "is_polar": false, "nearest_neighbours_Å": {"Mn–Ge": 2.51, "Ca–Ge": 3.06}, "neighbours": {"Ca": "12 Ge (6 at 3.06 and 6 at 3.25 Å) [distorted anticuboctahedron]", "Mn": "6 Ge at 2.51 Å and 2 Mn at 2.90 Å", "Ge": "2 Mn at 2.51 Å, 2 Ge at 2.54 Å and 4 Ca (2 at 3.06 and 2 at 3.25 Å)"}, "shortest_distances_of_other_pairs_Å": {"Ca–Mn": 3.8}, "lowest_mixture_of_other_formulas": [{"formula": "CaMn2Ge2", "space_group": "I4/mmm", "share_of_atoms": 0.5, "formation_energy_eV_per_atom": -0.516, "structure_is_from": "the Materials Project"}, {"formula": "CaGe2", "space_group": "R-3m", "share_of_atoms": 0.3, "formation_energy_eV_per_atom": -0.56, "structure_is_from": "the Materials Project"}, {"formula": "Ge", "share_of_atoms": 0.2}], "energy_above_that_mixture_meV_per_atom": 85}, "notes_on_the_results": {"notes": ["The relaxed crystal is itself among the listed phases, one from Alexandria.", "Its electrons could fill whole bands, but these overlap the next by at least 1.32 eV."]}, "run_times": {"relaxation_and_ground_state": ["The learned potential PET-OMat, first guess at the structure, which DFT may not use (10 atoms): 9 s on 4 vCPUs (AMD EPYC).", "r²SCAN single point, 9 runs: from 8 s (10 atoms, 7×7×7 k-mesh, light settings) to 26 s (20 atoms, 36 k-points, spin-polarised) on 4 vCPUs (AMD EPYC), summing to 2.4 min.", "r²SCAN single point, 8 runs (spin-polarised): from 14 s (20 atoms, 168 k-points, light settings) to 70 s (40 atoms, 140 k-points) on 16 vCPUs (AMD EPYC), summing to 4.3 min.", "r²SCAN relaxation, 5 runs (spin-polarised): from 12 s (10 atoms, 252 k-points, 6 steps) to 52 s (40 atoms, 48 k-points, 4 steps) on 16 vCPUs (AMD EPYC), summing to 2.4 min.", "r²SCAN single point with band energies (10 atoms, 576 k-points, bands at 132 k-points, spin-polarised): 16 s on 16 vCPUs (AMD EPYC).", "Together these used 2.0 vCPU-hours."]}}